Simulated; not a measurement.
{"formula": "ZnIn3AsSe4", "space_group": "P1", "property": "effective masses", "method": {"name": "r²SCAN+rVV10 without spin–orbit coupling or phonons, as the bare bands' conductivity masses, averaged over each edge's carriers at 300 K", "program": "The DFT code and BoltzTraP2 26.3.1", "known_error": "In our tests against HSE06 with spin–orbit coupling, r²SCAN's mean masses were 8% off for the electrons of 12 semiconductors and 13% off for the holes of nine, which were mostly too light."}, "notes": ["A carrier's mass is the harmonic mean over directions.", "The distance to the next band is the least at one k-point, among the states within 0.1 eV of the edge.", "Spin–orbit coupling on its heavy atoms can change the masses markedly.", "The remaining notes are on the crystal's structure and ground state.", "The gap in r²SCAN+rVV10 is typically 20 to 30% too narrow, by our tests."], "structure": {"cell": {"a": 5.804, "b": 7.1, "c": 7.135, "alpha": 80.23, "beta": 66.01, "gamma": 66.07}, "sites": [["Zn", "1a", 0, 0, 0], ["In", "1a", 0.4169, 0.3847, 0.8057], ["In", "1a", 0.6292, 0.5931, 0.1942], ["In", "1a", 0.823, 0.7948, 0.5971], ["As", "1a", 0.4395, 0.711, 0.9032], ["Se", "1a", 0.0752, 0.2676, 0.1227], ["Se", "1a", 0.2693, 0.462, 0.488], ["Se", "1a", 0.6455, 0.9208, 0.2978], ["Se", "1a", 0.9034, 0.0997, 0.6841]], "relaxed_in": "r²SCAN+rVV10", "starting_structure": "a calculated one from the Materials Project"}, "values": {"electron_mass_mₑ": 0.13, "electron_masses_by_direction_mₑ": {"at 5° from [1−10]": 0.12, "across that direction": 0.13}, "electron_density_of_states_mass_mₑ": 0.12, "effective_density_of_conduction_states_at_300_K_per_cm3": 1.1e+18, "conduction_bottom_at": "Γ", "distance_to_the_next_conduction_band_eV": 2.5, "hole_mass_mₑ": 0.64, "hole_masses_by_direction_mₑ": {"at 21° from [1−10]": 0.32, "at 16° from [11−1]": 1.1, "at 9° from [111]": 1.6}, "hole_density_of_states_mass_mₑ": 1.2, "effective_density_of_valence_states_at_300_K_per_cm3": 3.2e+19, "valence_top_at": "Γ", "distance_to_the_next_valence_band_eV": 0.01}, "ground_state": {"method": "r²SCAN+rVV10", "program": "dft", "energy_above_hull_meV_per_atom": 6, "magnetic_order": "none"}, "run_times": {"this_property": ["r²SCAN+rVV10 single point with band energies, 5 runs (9 atoms, 48 k-points): from 13 s (bands at 128 k-points) to 27 s (bands at 320 k-points) on 16 vCPUs (AMD EPYC), summing to 1.8 min.", "BoltzTraP2, band interpolation and Boltzmann transport (9 atoms, 4 bands, 667 irreducible k-points): 9 s on 4 vCPUs (Intel Xeon).", "Together these used 29 vCPU-minutes."]}}